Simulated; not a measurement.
{"formula": "MnNi4Au", "space_group": "F-43m", "property": "magnetocrystalline anisotropy and orbital moments", "method": {"name": "r²SCAN with spin–orbit coupling, by second variation with a local stand-in for r²SCAN's exchange–correlation kernel in the spins' response", "program": "dft", "known_error": "We haven't tested its orbital moments against measurements."}, "notes": ["Orbital moments are means over a site's atoms, within atomic spheres, in second variation, and positive where parallel to the atom's spin.", "The finest k-mesh has 512 points, with 53 empty bands and a smearing of 0.1 eV.", "The remaining notes are on the crystal's structure and ground state.", "r²SCAN can give a metal moments that are too large, or that the real one lacks, and can choose the wrong order."], "structure": {"cell": {"a": 6.66}, "sites": [["Mn", "4a", 0, 0, 0], ["Ni", "16e", 0.6249, 0.6249, 0.6249], ["Au", "4c", 0.25, 0.25, 0.25]], "relaxed_in": "r²SCAN", "starting_structure": "a calculated one from the Alexandria database"}, "values": {"anisotropy_constant_MJ_per_m3": null, "spin_magnetisation_T": 0.96, "orbital_moments_μB": {"spins along a": {"Ni": 0.041}}}, "ground_state": {"method": "r²SCAN", "program": "dft", "energy_above_hull_meV_per_atom": 87, "magnetic_order": "ferromagnetic"}, "notes_on_the_results": {"notes": ["Spin–orbit coupling is added to the collinear state by second variation. In r²SCAN the spin moments within atomic spheres are Mn 4.00, Ni 0.58 μB.", "The crystal and its order are cubic, so to second order in the coupling no direction is favoured. The fourth-order constant that is left isn't calculated. In a metal it is usually some hundredths of a MJ/m³, but can be much more where an atom has a large orbital moment."]}, "run_times": {"this_property": ["r²SCAN single point with force-theorem magnetic anisotropy (6 atoms, 8×8×8 k-mesh, spin-polarised): 97 s on 4 vCPUs (Intel Xeon)."]}}